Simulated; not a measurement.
{"formula": "C12H12CoN4O4", "space_group": "C2/c", "property": "altermagnetism and spin splitting", "method": {"name": "r²SCAN+rVV10", "program": "dft", "known_error": "Its classing of a given order agreed with a second analysis for all 137 antiferromagnets in our tests, so it is as sure as the calculated order and structure."}, "notes": ["The remaining notes are on the crystal's structure and ground state.", "Without a U, the gap in r²SCAN+rVV10 of a compound with moments on an open d shell can be several times too narrow.", "r²SCAN+rVV10 can choose the wrong magnetic order, or give one to a crystal that really has none."], "values": {"is_altermagnet": false, "largest_spin_moment_within_a_sphere_μB": 2.59}, "structure": {"cell": {"a": 15.986, "b": 5.49, "c": 16.132, "beta": 116.48}, "sites": [["Co", "4e", 0, 0.1662, 0.25], ["C", "8f", 0.0008, 0.3328, 0.7026], ["C", "8f", 0.1549, 0.288, 0.5725], ["C", "8f", 0.1966, 0.0383, 0.3995], ["C", "8f", 0.2005, 0.3198, 0.2967], ["C", "8f", 0.2042, 0.1554, 0.655], ["C", "8f", 0.2082, 0.4489, 0.5473], ["O", "8f", 0.002, 0.1292, 0.6676], ["O", "8f", -0.0005, 0.4629, 0.3328], ["N", "8f", 0.0627, 0.2548, 0.5199], ["N", "8f", 0.1489, 0.1704, 0.3221], ["H", "8f", 0.0251, 0.1762, 0.5493], ["H", "8f", 0.0293, 0.3514, 0.4606], ["H", "8f", 0.1546, 0.0774, 0.9204], ["H", "8f", 0.1625, 0.4239, 0.2339], ["H", "8f", 0.1674, 0.0315, 0.6794], ["H", "8f", 0.1752, 0.4458, -0.016]], "relaxed_in": "r²SCAN+rVV10", "starting_structure": "a measured one from the Crystallography Open Database"}, "ground_state": {"method": "r²SCAN+rVV10", "program": "dft", "energy_above_hull_meV_per_atom": 161, "magnetic_order": "antiferromagnetic"}, "notes_on_the_results": {"notes": ["In the calculated order, spins are opposed in all of the Co–Co pairs at 5.49 Å. The real crystal's pattern can be another.", "It isn't an altermagnet, since a translation takes one spin's atoms to the other's, which makes the two spins' bands the same at every k-point. None of the orders that were searched is one."]}}